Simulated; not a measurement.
{"formula": "Sr2MgMoO6", "space_group": "P2_1/c", "property": "lattice thermal conductivity", "of": {"temperature_K": 300}, "method": {"name": "the phonons' Boltzmann equation with three-phonon, four-phonon and isotope scattering, and wave-like tunnelling between branches, on forces from r²SCAN", "program": "The DFT code, phono3py 4.13 and FourPhonon 1.3, with our own scripts for the force constants", "known_error": "In our test of r²SCAN near 300 K on 44 crystals that are bonded in three dimensions, it lay typically 13% above single crystals' measured values and 50% above polycrystals', and one in ten was off by a factor of 2."}, "notes": ["The conductivity is a mean over directions, for the perfect lattice as it is at 0 K, whether or not that survives to this temperature.", "The force constants were fitted to the forces in 70 randomly displaced supercells, with Born charges found by perturbation theory with r²SCAN.", "The strongest bonds set the cubic forces' share, which says little of a loosely held atom.", "The carriers' medians are weighted by the heat that each mode carries, and that of the free path needn't be the product of the other two. These medians follow whichever modes still carry the heat, so more scattering can raise them.", "Branches are counted from the lowest at each wavevector.", "The phonons' mesh has 405 wavevectors, and a listed mode's share of the heat is that of all its equivalent wavevectors together. The modes nearest Γ also stand for the longer waves that the mesh misses, so their shares, and those of the lowest frequencies, depend on the mesh. The four-phonon rates are sampled at random, so the lifetime and share of a mode that is scattered mostly that way can be far off.", "Tunnelling between branches is in the conductivity, and is left out of the shares of the heat and of the medians.", "An element's sites are numbered in the order in which the structure lists them.", "Wavevectors q are in the reciprocal axes of the conventional cell.", "The remaining notes are on the crystal's structure and ground state.", "The gap in r²SCAN is typically 20 to 30% too narrow, by our tests."], "values": {"conductivity_W_per_m_K": 2.6, "conductivity_by_axis_W_per_m_K": {"a": 2.7, "b": 2.8, "c": 2.5}, "principal_conductivities_W_per_m_K": [2.3, 2.7, 2.8], "isotopically_pure_conductivity_W_per_m_K": 2.6, "conductivity_in_100_nm_grains_W_per_m_K": 2.3, "conductivity_by_axis_within_one_100_nm_grain_W_per_m_K": {"a": 2.4, "b": 2.5, "c": 2.2}, "frequency_below_which_heat_is_carried_in_100_nm_grains_cm-1": {"50%": 105, "90%": 370}, "percent_of_heat_by_the_lowest_three_branches_in_100_nm_grains": 42, "lattice_thermal_diffusivity_mm2_per_s": 0.98, "isochoric_heat_capacity_MJ_per_m3_K": 2.65, "heat_carriers": {"median_free_path_nm": 3.4, "median_speed_km_per_s": 2.6, "median_lifetime_ps": 2.0, "percent_of_heat_capacity_that_carries_half_the_heat": 2.9}, "frequency_below_which_heat_is_carried_cm-1": {"50%": 86, "90%": 363}, "percent_of_heat_by_frequency_cm-1": {"0 to 50": 22, "50 to 100": 32, "100 to 150": 10, "150 to 200": 11, "200 to 250": 6, "250 to 300": 2, "300 to 350": 5, "350 to 400": 6, "400 to 450": 2, "over 450": 4}, "percent_of_heat_by_branch": {"1": 14, "2": 25, "3": 9, "4": 3, "5": 2, "6": 2, "7 to 60": 46}, "modes_that_carry_the_most_heat": [{"branch": 2, "at": "q = (0, 1/9, 0)", "equivalent_wavevectors": 2, "frequency_cm-1": 27, "speed_km_per_s": 4.0, "lifetime_ps": 25, "percent_of_heat": 2.7}, {"branch": 2, "at": "q = (1/9, 1/9, 0)", "equivalent_wavevectors": 4, "frequency_cm-1": 40, "speed_km_per_s": 3.5, "lifetime_ps": 15, "percent_of_heat": 2.4}, {"branch": 2, "at": "q = (1/9, 0, 0)", "equivalent_wavevectors": 2, "frequency_cm-1": 31, "speed_km_per_s": 3.6, "lifetime_ps": 23, "percent_of_heat": 2.4}, {"branch": 3, "at": "q = (1/9, 0, −1/5)", "equivalent_wavevectors": 2, "frequency_cm-1": 54, "speed_km_per_s": 6.7, "lifetime_ps": 6.7, "percent_of_heat": 2.3}, {"branch": 2, "at": "q = (1/9, 1/9, −1/5)", "equivalent_wavevectors": 4, "frequency_cm-1": 41, "speed_km_per_s": 3.7, "lifetime_ps": 12, "percent_of_heat": 2.2}, {"branch": 3, "at": "q = (0, 1/9, 0)", "equivalent_wavevectors": 2, "frequency_cm-1": 43, "speed_km_per_s": 6.1, "lifetime_ps": 7.0, "percent_of_heat": 1.8}, {"branch": 2, "at": "q = (0, 0, 1/5)", "equivalent_wavevectors": 2, "frequency_cm-1": 32, "speed_km_per_s": 3.6, "lifetime_ps": 16, "percent_of_heat": 1.6}, {"branch": 3, "at": "q = (1/9, 0, 0)", "equivalent_wavevectors": 2, "frequency_cm-1": 56, "speed_km_per_s": 6.5, "lifetime_ps": 5.0, "percent_of_heat": 1.6}], "heat_capacity_weighted_anharmonic_linewidth_percent_of_frequency": 3.2, "cubic_forces_at_classical_thermal_displacements_percent_of_harmonic": 14, "four_phonon_percent_of_heat_carrying_phonons_scattering": 15, "tunnelling_percent_of_conductivity": 21}, "structure": {"cell": {"a": 5.603, "b": 5.577, "c": 9.662, "beta": 125.38}, "sites": [["Sr", "4e", 0.2519, 0.0085, 0.7498], ["Mg", "2a", 0, 0, 0], ["Mo", "2d", 0.5, 0, 0.5], ["O", "4e", 0.2129, 0.003, 0.2593], ["O", "4e", 0.2712, 0.7288, 0.0239], ["O", "4e", 0.2966, 0.2457, 0.0241]], "relaxed_in": "r²SCAN", "starting_structure": "a calculated one from the Alexandria database"}, "ground_state": {"method": "r²SCAN", "program": "dft", "energy_above_hull_meV_per_atom": 0, "magnetic_order": "none"}, "notes_on_the_results": {"notes": ["The direction of the lowest principal value lies 1° from the normal to a and b.", "The conductivity would be 18% higher without four-phonon scattering, and 1% lower in the relaxation-time approximation.", "Our own correction for the longest sound waves, which phono3py's mesh samples poorly, gives 9% of the conductivity.", "The grains' walls are taken to scatter every phonon. The conductivity in grains includes 0.55 W/(m K) of tunnelling, which was calculated again with the walls' scattering added to the modes' widths. The values by axis within one grain include tunnelling.", "Tunnelling isn't calculated again for the mean values without four-phonon scattering and with one isotope of each element, but is held at 0.55 W/(m K).", "By the fitted force constants, the lowest optical mode at Γ is 52 cm⁻¹, with 56% of its kinetic energy on O (28% on O2 and 27% on O3) and 44% on Sr; and the lowest mode of the waves that double the cell, at q = (0, 0, 1/2), is 43 cm⁻¹, with 53% of its kinetic energy on O (27% on O3 and 26% on O2) and 42% on Sr. A mode can be low because its atoms are heavy, so these shares needn't show which atom is held most loosely.", "A separate calculation of its harmonic spectrum, by frozen waves, found no imaginary mode at its own wavevectors."]}, "run_times": {"this_property": ["Drawing of randomly displaced supercells: 2 s on 4 vCPUs (AMD EPYC).", "r²SCAN single point, 74 runs: from 5 s (80 atoms, 4 k-points) to 45 s (100 atoms, 2×2×2 k-mesh) on 16 vCPUs, summing to 18 min.", "r²SCAN DFPT permittivity and Born charges with their ground state (20 atoms, 75 k-points, further k-points of its own for the field's response): 17 s on 16 vCPUs (AMD EPYC).", "phono3py and FourPhonon, phonon Boltzmann transport with three-phonon scattering and randomly sampled four-phonon processes, after a fit of force constants to given forces (20 atoms, 405 three-phonon q-points): 5.8 min on 16 vCPUs (Intel Xeon).", "Together these used 6.4 vCPU-hours."]}}